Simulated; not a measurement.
{"series": "A free film of HfO2 with faces that come from the fluorite cube's {110}, 8 layers of cations thick, at its crystal's own lattice, with 3 × (O replaced by 2 F) on each face of the cell", "what_changes": "the phase and its face", "about": "These values are gathered from the members' own records, and the series may have further members that aren't given here. A pair of members is compared in the methods that have both. The methods disagree on it if two put it in opposite orders, each by more than any stated margin, and it's otherwise too close to tell if one is within that margin. Signs are counted likewise. A percentage is null where the mean size is within the margin. Agreement between methods doesn't show that they're right.", "quantities": [{"quantity": "the mean surface energy of its two faces, against free HF and H2O at 0 K, in J/m²", "methods_and_checks": ["Single points, in VASP unless another code is named, on r²SCAN+rVV10 structures that the learned potential PET-MAD searched, at 0 K with static nuclei. One-shot HSE06 is HSE06's energy and levels on r²SCAN+rVV10's orbitals, without self-consistency. It hasn't been checked against measurements. A search with twice the effort, from another seed, found a lower form, by over 0.02 J/m², in 3 of 34 films with an ending or moved ions that keep their phase. The largest gain was 0.09 J/m², or 8% of their mean surface energy. The records give the forms so found, but a film with no such start may have missed as much."], "members": [{"member": "monoclinic (P2₁/c), (-101)", "note": "It lies on another cut of the crystal than the one that breaks the fewest bonds, on which it ended higher or left its phase. Its cut leaves part of a rumpled layer on each face, so each of its layers here joins parts of two. Like films may lie on either cut, and a difference between them can be mainly due to that. The bare film that its change counts from lies on another cut of the crystal, so that change includes rearranging the film from one cut to the other.", "r²SCAN+rVV10": -1.299, "r²SCAN": -1.432, "PBEsol": -1.211, "LDA": -1.386, "one-shot HSE06": -1.251}, {"member": "monoclinic (P2₁/c), (011)", "note": "It lies on another cut of the crystal than the one that breaks the fewest bonds, on which it ended higher or left its phase. Its cut leaves part of a rumpled layer on each face, so each of its layers here joins parts of two. Like films may lie on either cut, and a difference between them can be mainly due to that. The bare film that its change counts from lies on another cut of the crystal, so that change includes rearranging the film from one cut to the other. Its cut leaves two unlike faces.", "r²SCAN+rVV10": -1.037, "r²SCAN": -1.202, "PBEsol": -0.988, "LDA": -1.088, "one-shot HSE06": -1.061}, {"member": "monoclinic (P2₁/c), (110)", "note": "It lies on another cut of the crystal than the one that breaks the fewest bonds, on which it ended higher or left its phase. Its cut leaves part of a rumpled layer on each face, so each of its layers here joins parts of two. Like films may lie on either cut, and a difference between them can be mainly due to that. The bare film that its change counts from lies on another cut of the crystal, so that change includes rearranging the film from one cut to the other. Its cut leaves two unlike faces.", "r²SCAN+rVV10": -0.818, "r²SCAN": -0.99, "PBEsol": -0.789, "LDA": -0.871, "one-shot HSE06": -0.863}, {"member": "polar orthorhombic (Pca2₁), (011)", "note": "A film that we count as having left this phase is 0.02 J/m² lower in r²SCAN+rVV10. Its faces have over 11 μC/cm² of uncancelled charge. It lies on another cut of the crystal than the one that breaks the fewest bonds, on which it ended higher or left its phase. Its cut leaves part of a rumpled layer on each face, so each of its layers here joins parts of two. Like films may lie on either cut, and a difference between them can be mainly due to that. The bare film that its change counts from lies on another cut of the crystal, so that change includes rearranging the film from one cut to the other. The bare film that its change counts from is only metastable, 0.36 J/m² over one that has left the phase, in r²SCAN+rVV10."}, {"member": "polar orthorhombic (Pca2₁), (101)", "note": "A film that we count as having left this phase is 0.01 J/m² lower in r²SCAN+rVV10. Its faces have over 11 μC/cm² of uncancelled charge. It lies on another cut of the crystal than the one that breaks the fewest bonds, on which it ended higher or left its phase. Its cut leaves part of a rumpled layer on each face, so each of its layers here joins parts of two. Like films may lie on either cut, and a difference between them can be mainly due to that. The bare film that its change counts from lies on another cut of the crystal, so that change includes rearranging the film from one cut to the other. The bare film that its change counts from is only metastable, 0.27 J/m² over one that has left the phase, in r²SCAN+rVV10."}, {"member": "polar orthorhombic (Pca2₁), (110)", "note": "It lies on another cut of the crystal than the one that breaks the fewest bonds, on which it ended higher or left its phase. Its cut leaves part of a rumpled layer on each face, so each of its layers here joins parts of two. Like films may lie on either cut, and a difference between them can be mainly due to that. The bare film that its change counts from lies on another cut of the crystal, so that change includes rearranging the film from one cut to the other. Its cut leaves two unlike faces.", "r²SCAN+rVV10": -0.977, "r²SCAN": -1.158, "PBEsol": -0.948, "LDA": -1.065, "one-shot HSE06": -1.026}, {"member": "tetragonal (P4₂/nmc), (100)", "note": "A film that we count as having left this phase is 0.03 J/m² lower in r²SCAN+rVV10. It was cut through a plane of cations, which left at least one face grooved or stepped, with its outer plane only partly filled. Its layers here are equal groups of cations in order of their heights as cut, and one may span two planes. It lies on another cut of the crystal than the one that breaks the fewest bonds, on which it ended higher or left its phase. Like films may lie on either cut, and a difference between them can be mainly due to that.", "r²SCAN+rVV10": -1.058, "r²SCAN": -1.236, "PBEsol": -1.021, "LDA": -1.128, "one-shot HSE06": -1.101}, {"member": "tetragonal (P4₂/nmc), (112)", "note": "A film that we count as having left this phase is 0.03 J/m² lower in r²SCAN+rVV10. It was cut through a plane of cations, which left at least one face grooved or stepped, with its outer plane only partly filled. Its layers here are equal groups of cations in order of their heights as cut, and one may span two planes. It lies on another cut of the crystal than the one that breaks the fewest bonds, on which it ended higher or left its phase. Like films may lie on either cut, and a difference between them can be mainly due to that. The bare film that its change counts from lies on another cut of the crystal, so that change includes rearranging the film from one cut to the other. The bare film that its change counts from is only metastable, 0.30 J/m² over one that has left the phase, in r²SCAN+rVV10.", "r²SCAN+rVV10": -1.154, "r²SCAN": -1.358, "PBEsol": -1.111, "LDA": -1.177, "one-shot HSE06": -1.228}], "agreement": {"margin": 0.02, "all methods": {"on_each_member's_sign": {"agree": 6, "disagree": 0}, "on_each_pair's_order": {"agree": 15, "disagree": 0}}, "r²SCAN against r²SCAN+rVV10": {"on_each_member's_sign": {"agree": 6, "disagree": 0}, "on_each_pair's_order": {"agree": 15, "disagree": 0}, "mean_difference": -0.172, "mean_absolute_difference_as_percent_of_the_mean_size": 16.3, "mean_absolute_difference_in_changes_between_members_as_percent_of_their_mean_size": 13.8}, "PBEsol against r²SCAN+rVV10": {"on_each_member's_sign": {"agree": 6, "disagree": 0}, "on_each_pair's_order": {"agree": 15, "disagree": 0}, "mean_difference": 0.0458, "mean_absolute_difference_as_percent_of_the_mean_size": 4.3, "mean_absolute_difference_in_changes_between_members_as_percent_of_their_mean_size": 12.2}, "LDA against r²SCAN+rVV10": {"on_each_member's_sign": {"agree": 6, "disagree": 0}, "on_each_pair's_order": {"agree": 15, "disagree": 0}, "mean_difference": -0.062, "mean_absolute_difference_as_percent_of_the_mean_size": 5.9, "mean_absolute_difference_in_changes_between_members_as_percent_of_their_mean_size": 15.2}, "one-shot HSE06 against r²SCAN+rVV10": {"on_each_member's_sign": {"agree": 6, "disagree": 0}, "on_each_pair's_order": {"agree": 15, "disagree": 0}, "mean_difference": -0.0312, "mean_absolute_difference_as_percent_of_the_mean_size": 4.5, "mean_absolute_difference_in_changes_between_members_as_percent_of_their_mean_size": 23.2}}}, {"quantity": "the film's energy over the compound's usual crystal, against free HF and H2O at 0 K, in meV per cation", "methods_and_checks": ["Single points, in VASP unless another code is named, on r²SCAN+rVV10 structures that the learned potential PET-MAD searched, at 0 K with static nuclei. One-shot HSE06 is HSE06's energy and levels on r²SCAN+rVV10's orbitals, without self-consistency. It hasn't been checked against measurements. A search with twice the effort, from another seed, found a lower form, by over 0.02 J/m², in 3 of 34 films with an ending or moved ions that keep their phase. The largest gain was 0.09 J/m², or 8% of their mean surface energy. The records give the forms so found, but a film with no such start may have missed as much."], "members": [{"member": "monoclinic (P2₁/c), (-101)", "note": "It lies on another cut of the crystal than the one that breaks the fewest bonds, on which it ended higher or left its phase. Its cut leaves part of a rumpled layer on each face, so each of its layers here joins parts of two. Like films may lie on either cut, and a difference between them can be mainly due to that. The bare film that its change counts from lies on another cut of the crystal, so that change includes rearranging the film from one cut to the other.", "r²SCAN+rVV10": -351.5, "r²SCAN": -387.5, "PBEsol": -327.8, "LDA": -375.2, "one-shot HSE06": -338.5}, {"member": "monoclinic (P2₁/c), (011)", "note": "It lies on another cut of the crystal than the one that breaks the fewest bonds, on which it ended higher or left its phase. Its cut leaves part of a rumpled layer on each face, so each of its layers here joins parts of two. Like films may lie on either cut, and a difference between them can be mainly due to that. The bare film that its change counts from lies on another cut of the crystal, so that change includes rearranging the film from one cut to the other. Its cut leaves two unlike faces.", "r²SCAN+rVV10": -301.5, "r²SCAN": -349.4, "PBEsol": -287.3, "LDA": -316.4, "one-shot HSE06": -308.5}, {"member": "monoclinic (P2₁/c), (110)", "note": "It lies on another cut of the crystal than the one that breaks the fewest bonds, on which it ended higher or left its phase. Its cut leaves part of a rumpled layer on each face, so each of its layers here joins parts of two. Like films may lie on either cut, and a difference between them can be mainly due to that. The bare film that its change counts from lies on another cut of the crystal, so that change includes rearranging the film from one cut to the other. Its cut leaves two unlike faces.", "r²SCAN+rVV10": -241.8, "r²SCAN": -292.7, "PBEsol": -233.2, "LDA": -257.3, "one-shot HSE06": -255.0}, {"member": "polar orthorhombic (Pca2₁), (011)", "note": "A film that we count as having left this phase is 0.02 J/m² lower in r²SCAN+rVV10. Its faces have over 11 μC/cm² of uncancelled charge. It lies on another cut of the crystal than the one that breaks the fewest bonds, on which it ended higher or left its phase. Its cut leaves part of a rumpled layer on each face, so each of its layers here joins parts of two. Like films may lie on either cut, and a difference between them can be mainly due to that. The bare film that its change counts from lies on another cut of the crystal, so that change includes rearranging the film from one cut to the other. The bare film that its change counts from is only metastable, 0.36 J/m² over one that has left the phase, in r²SCAN+rVV10.", "r²SCAN+rVV10": -159.2, "r²SCAN": -198.7, "PBEsol": -140.7, "LDA": -182.4, "one-shot HSE06": -156.7}, {"member": "polar orthorhombic (Pca2₁), (101)", "note": "A film that we count as having left this phase is 0.01 J/m² lower in r²SCAN+rVV10. Its faces have over 11 μC/cm² of uncancelled charge. It lies on another cut of the crystal than the one that breaks the fewest bonds, on which it ended higher or left its phase. Its cut leaves part of a rumpled layer on each face, so each of its layers here joins parts of two. Like films may lie on either cut, and a difference between them can be mainly due to that. The bare film that its change counts from lies on another cut of the crystal, so that change includes rearranging the film from one cut to the other. The bare film that its change counts from is only metastable, 0.27 J/m² over one that has left the phase, in r²SCAN+rVV10.", "r²SCAN+rVV10": -205.0, "r²SCAN": -240.2, "PBEsol": -177.3, "LDA": -219.2, "one-shot HSE06": -189.7}, {"member": "polar orthorhombic (Pca2₁), (110)", "note": "It lies on another cut of the crystal than the one that breaks the fewest bonds, on which it ended higher or left its phase. Its cut leaves part of a rumpled layer on each face, so each of its layers here joins parts of two. Like films may lie on either cut, and a difference between them can be mainly due to that. The bare film that its change counts from lies on another cut of the crystal, so that change includes rearranging the film from one cut to the other. Its cut leaves two unlike faces.", "r²SCAN+rVV10": -233.5, "r²SCAN": -267.9, "PBEsol": -210.0, "LDA": -254.7, "one-shot HSE06": -220.2}, {"member": "tetragonal (P4₂/nmc), (100)", "note": "A film that we count as having left this phase is 0.03 J/m² lower in r²SCAN+rVV10. It was cut through a plane of cations, which left at least one face grooved or stepped, with its outer plane only partly filled. Its layers here are equal groups of cations in order of their heights as cut, and one may span two planes. It lies on another cut of the crystal than the one that breaks the fewest bonds, on which it ended higher or left its phase. Like films may lie on either cut, and a difference between them can be mainly due to that.", "r²SCAN+rVV10": -175.9, "r²SCAN": -207.1, "PBEsol": -158.1, "LDA": -209.0, "one-shot HSE06": -160.3}, {"member": "tetragonal (P4₂/nmc), (112)", "note": "A film that we count as having left this phase is 0.03 J/m² lower in r²SCAN+rVV10. It was cut through a plane of cations, which left at least one face grooved or stepped, with its outer plane only partly filled. Its layers here are equal groups of cations in order of their heights as cut, and one may span two planes. It lies on another cut of the crystal than the one that breaks the fewest bonds, on which it ended higher or left its phase. Like films may lie on either cut, and a difference between them can be mainly due to that. The bare film that its change counts from lies on another cut of the crystal, so that change includes rearranging the film from one cut to the other. The bare film that its change counts from is only metastable, 0.30 J/m² over one that has left the phase, in r²SCAN+rVV10.", "r²SCAN+rVV10": -199.7, "r²SCAN": -237.7, "PBEsol": -180.5, "LDA": -219.5, "one-shot HSE06": -192.9}], "agreement": {"margin": 3.0, "all methods": {"on_each_member's_sign": {"agree": 8, "disagree": 0}, "on_each_pair's_order": {"agree": 26, "disagree": 1, "too_close_to_tell": 1}}, "r²SCAN against r²SCAN+rVV10": {"on_each_member's_sign": {"agree": 8, "disagree": 0}, "on_each_pair's_order": {"agree": 27, "disagree": 0, "too_close_to_tell": 1}, "mean_difference": -39.1, "mean_absolute_difference_as_percent_of_the_mean_size": 16.8, "mean_absolute_difference_in_changes_between_members_as_percent_of_their_mean_size": 10.3}, "PBEsol against r²SCAN+rVV10": {"on_each_member's_sign": {"agree": 8, "disagree": 0}, "on_each_pair's_order": {"agree": 27, "disagree": 1}, "mean_difference": 19.1, "mean_absolute_difference_as_percent_of_the_mean_size": 8.2, "mean_absolute_difference_in_changes_between_members_as_percent_of_their_mean_size": 9.3}, "LDA against r²SCAN+rVV10": {"on_each_member's_sign": {"agree": 8, "disagree": 0}, "on_each_pair's_order": {"agree": 26, "disagree": 0, "too_close_to_tell": 2}, "mean_difference": -20.7, "mean_absolute_difference_as_percent_of_the_mean_size": 8.9, "mean_absolute_difference_in_changes_between_members_as_percent_of_their_mean_size": 9.4}, "one-shot HSE06 against r²SCAN+rVV10": {"on_each_member's_sign": {"agree": 8, "disagree": 0}, "on_each_pair's_order": {"agree": 27, "disagree": 1}, "mean_difference": 5.79, "mean_absolute_difference_as_percent_of_the_mean_size": 4.6, "mean_absolute_difference_in_changes_between_members_as_percent_of_their_mean_size": 16.5}}}, {"quantity": "the film's gap, in eV", "methods_and_checks": ["Single points, in VASP unless another code is named, on r²SCAN+rVV10 structures that the learned potential PET-MAD searched, at 0 K with static nuclei. One-shot HSE06 is HSE06's energy and levels on r²SCAN+rVV10's orbitals, without self-consistency. The crystals' ionisation energies in HSE06, one-shot or self-consistent, against 9 from photoemission on oxides and GaN: 7% off on average (our mark is 10%), and 3 are too large in size; the changes between them are 71% off (mark 50%), and 24 of 27 go the right way. This missed our marks. A search with twice the effort, from another seed, found a lower form, by over 0.02 J/m², in 3 of 34 films with an ending or moved ions that keep their phase. The largest gain was 0.09 J/m², or 8% of their mean surface energy. The records give the forms so found, but a film with no such start may have missed as much. One-shot gaps are wider than self-consistent ones by 10% in TiO2, 32% in CeO2, and within 5% of them in our other compounds that had both."], "members": [{"member": "monoclinic (P2₁/c), (-101)", "note": "It lies on another cut of the crystal than the one that breaks the fewest bonds, on which it ended higher or left its phase. Its cut leaves part of a rumpled layer on each face, so each of its layers here joins parts of two. Like films may lie on either cut, and a difference between them can be mainly due to that. The bare film that its change counts from lies on another cut of the crystal, so that change includes rearranging the film from one cut to the other.", "r²SCAN+rVV10": 4.71, "one-shot HSE06": 5.93}, {"member": "monoclinic (P2₁/c), (011)", "note": "It lies on another cut of the crystal than the one that breaks the fewest bonds, on which it ended higher or left its phase. Its cut leaves part of a rumpled layer on each face, so each of its layers here joins parts of two. Like films may lie on either cut, and a difference between them can be mainly due to that. The bare film that its change counts from lies on another cut of the crystal, so that change includes rearranging the film from one cut to the other. Its cut leaves two unlike faces.", "r²SCAN+rVV10": 4.75, "one-shot HSE06": 5.97}, {"member": "monoclinic (P2₁/c), (110)", "note": "It lies on another cut of the crystal than the one that breaks the fewest bonds, on which it ended higher or left its phase. Its cut leaves part of a rumpled layer on each face, so each of its layers here joins parts of two. Like films may lie on either cut, and a difference between them can be mainly due to that. The bare film that its change counts from lies on another cut of the crystal, so that change includes rearranging the film from one cut to the other. Its cut leaves two unlike faces.", "r²SCAN+rVV10": 4.72, "one-shot HSE06": 5.94}, {"member": "polar orthorhombic (Pca2₁), (011)", "note": "A film that we count as having left this phase is 0.02 J/m² lower in r²SCAN+rVV10. Its faces have over 11 μC/cm² of uncancelled charge. It lies on another cut of the crystal than the one that breaks the fewest bonds, on which it ended higher or left its phase. Its cut leaves part of a rumpled layer on each face, so each of its layers here joins parts of two. Like films may lie on either cut, and a difference between them can be mainly due to that. The bare film that its change counts from lies on another cut of the crystal, so that change includes rearranging the film from one cut to the other. The bare film that its change counts from is only metastable, 0.36 J/m² over one that has left the phase, in r²SCAN+rVV10.", "r²SCAN+rVV10": 4.04, "one-shot HSE06": 5.34}, {"member": "polar orthorhombic (Pca2₁), (101)", "note": "A film that we count as having left this phase is 0.01 J/m² lower in r²SCAN+rVV10. Its faces have over 11 μC/cm² of uncancelled charge. It lies on another cut of the crystal than the one that breaks the fewest bonds, on which it ended higher or left its phase. Its cut leaves part of a rumpled layer on each face, so each of its layers here joins parts of two. Like films may lie on either cut, and a difference between them can be mainly due to that. The bare film that its change counts from lies on another cut of the crystal, so that change includes rearranging the film from one cut to the other. The bare film that its change counts from is only metastable, 0.27 J/m² over one that has left the phase, in r²SCAN+rVV10.", "r²SCAN+rVV10": 3.69, "one-shot HSE06": 4.97}, {"member": "polar orthorhombic (Pca2₁), (110)", "note": "It lies on another cut of the crystal than the one that breaks the fewest bonds, on which it ended higher or left its phase. Its cut leaves part of a rumpled layer on each face, so each of its layers here joins parts of two. Like films may lie on either cut, and a difference between them can be mainly due to that. The bare film that its change counts from lies on another cut of the crystal, so that change includes rearranging the film from one cut to the other. Its cut leaves two unlike faces.", "r²SCAN+rVV10": 5.05, "one-shot HSE06": 6.31}, {"member": "tetragonal (P4₂/nmc), (100)", "note": "A film that we count as having left this phase is 0.03 J/m² lower in r²SCAN+rVV10. It was cut through a plane of cations, which left at least one face grooved or stepped, with its outer plane only partly filled. Its layers here are equal groups of cations in order of their heights as cut, and one may span two planes. It lies on another cut of the crystal than the one that breaks the fewest bonds, on which it ended higher or left its phase. Like films may lie on either cut, and a difference between them can be mainly due to that.", "r²SCAN+rVV10": 5.22, "one-shot HSE06": 6.44}, {"member": "tetragonal (P4₂/nmc), (112)", "note": "A film that we count as having left this phase is 0.03 J/m² lower in r²SCAN+rVV10. It was cut through a plane of cations, which left at least one face grooved or stepped, with its outer plane only partly filled. Its layers here are equal groups of cations in order of their heights as cut, and one may span two planes. It lies on another cut of the crystal than the one that breaks the fewest bonds, on which it ended higher or left its phase. Like films may lie on either cut, and a difference between them can be mainly due to that. The bare film that its change counts from lies on another cut of the crystal, so that change includes rearranging the film from one cut to the other. The bare film that its change counts from is only metastable, 0.30 J/m² over one that has left the phase, in r²SCAN+rVV10.", "r²SCAN+rVV10": 5.13, "one-shot HSE06": 6.38}], "agreement": {"margin": 0.05, "one-shot HSE06 against r²SCAN+rVV10": {"on_each_member's_sign": {"agree": 8, "disagree": 0}, "on_each_pair's_order": {"agree": 25, "disagree": 0, "too_close_to_tell": 3}, "mean_difference": 1.25, "mean_absolute_difference_as_percent_of_the_mean_size": 26.7, "mean_absolute_difference_in_changes_between_members_as_percent_of_their_mean_size": 5.9}}}, {"quantity": "the crystal's ionisation energy through the film's faces, as their mean, in eV", "methods_and_checks": ["Single points, in VASP unless another code is named, on r²SCAN+rVV10 structures that the learned potential PET-MAD searched, at 0 K with static nuclei. One-shot HSE06 is HSE06's energy and levels on r²SCAN+rVV10's orbitals, without self-consistency. The crystals' ionisation energies in HSE06, one-shot or self-consistent, against 9 from photoemission on oxides and GaN: 7% off on average (our mark is 10%), and 3 are too large in size; the changes between them are 71% off (mark 50%), and 24 of 27 go the right way. This missed our marks. A search with twice the effort, from another seed, found a lower form, by over 0.02 J/m², in 3 of 34 films with an ending or moved ions that keep their phase. The largest gain was 0.09 J/m², or 8% of their mean surface energy. The records give the forms so found, but a film with no such start may have missed as much. One-shot gaps are wider than self-consistent ones by 10% in TiO2, 32% in CeO2, and within 5% of them in our other compounds that had both."], "members": [{"member": "monoclinic (P2₁/c), (-101)", "note": "It lies on another cut of the crystal than the one that breaks the fewest bonds, on which it ended higher or left its phase. Its cut leaves part of a rumpled layer on each face, so each of its layers here joins parts of two. Like films may lie on either cut, and a difference between them can be mainly due to that. The bare film that its change counts from lies on another cut of the crystal, so that change includes rearranging the film from one cut to the other.", "r²SCAN+rVV10": 8.91, "one-shot HSE06": 9.64}, {"member": "monoclinic (P2₁/c), (011)", "note": "It lies on another cut of the crystal than the one that breaks the fewest bonds, on which it ended higher or left its phase. Its cut leaves part of a rumpled layer on each face, so each of its layers here joins parts of two. Like films may lie on either cut, and a difference between them can be mainly due to that. The bare film that its change counts from lies on another cut of the crystal, so that change includes rearranging the film from one cut to the other. Its cut leaves two unlike faces.", "r²SCAN+rVV10": 9.08, "one-shot HSE06": 9.82}, {"member": "monoclinic (P2₁/c), (110)", "note": "It lies on another cut of the crystal than the one that breaks the fewest bonds, on which it ended higher or left its phase. Its cut leaves part of a rumpled layer on each face, so each of its layers here joins parts of two. Like films may lie on either cut, and a difference between them can be mainly due to that. The bare film that its change counts from lies on another cut of the crystal, so that change includes rearranging the film from one cut to the other. Its cut leaves two unlike faces.", "r²SCAN+rVV10": 9.41, "one-shot HSE06": 10.14}, {"member": "polar orthorhombic (Pca2₁), (011)", "note": "A film that we count as having left this phase is 0.02 J/m² lower in r²SCAN+rVV10. Its faces have over 11 μC/cm² of uncancelled charge. It lies on another cut of the crystal than the one that breaks the fewest bonds, on which it ended higher or left its phase. Its cut leaves part of a rumpled layer on each face, so each of its layers here joins parts of two. Like films may lie on either cut, and a difference between them can be mainly due to that. The bare film that its change counts from lies on another cut of the crystal, so that change includes rearranging the film from one cut to the other. The bare film that its change counts from is only metastable, 0.36 J/m² over one that has left the phase, in r²SCAN+rVV10."}, {"member": "polar orthorhombic (Pca2₁), (101)", "note": "A film that we count as having left this phase is 0.01 J/m² lower in r²SCAN+rVV10. Its faces have over 11 μC/cm² of uncancelled charge. It lies on another cut of the crystal than the one that breaks the fewest bonds, on which it ended higher or left its phase. Its cut leaves part of a rumpled layer on each face, so each of its layers here joins parts of two. Like films may lie on either cut, and a difference between them can be mainly due to that. The bare film that its change counts from lies on another cut of the crystal, so that change includes rearranging the film from one cut to the other. The bare film that its change counts from is only metastable, 0.27 J/m² over one that has left the phase, in r²SCAN+rVV10."}, {"member": "polar orthorhombic (Pca2₁), (110)", "note": "It lies on another cut of the crystal than the one that breaks the fewest bonds, on which it ended higher or left its phase. Its cut leaves part of a rumpled layer on each face, so each of its layers here joins parts of two. Like films may lie on either cut, and a difference between them can be mainly due to that. The bare film that its change counts from lies on another cut of the crystal, so that change includes rearranging the film from one cut to the other. Its cut leaves two unlike faces.", "r²SCAN+rVV10": 9.35, "one-shot HSE06": 10.1}, {"member": "tetragonal (P4₂/nmc), (100)", "note": "A film that we count as having left this phase is 0.03 J/m² lower in r²SCAN+rVV10. It was cut through a plane of cations, which left at least one face grooved or stepped, with its outer plane only partly filled. Its layers here are equal groups of cations in order of their heights as cut, and one may span two planes. It lies on another cut of the crystal than the one that breaks the fewest bonds, on which it ended higher or left its phase. Like films may lie on either cut, and a difference between them can be mainly due to that.", "r²SCAN+rVV10": 9.61, "one-shot HSE06": 10.32}, {"member": "tetragonal (P4₂/nmc), (112)", "note": "A film that we count as having left this phase is 0.03 J/m² lower in r²SCAN+rVV10. It was cut through a plane of cations, which left at least one face grooved or stepped, with its outer plane only partly filled. Its layers here are equal groups of cations in order of their heights as cut, and one may span two planes. It lies on another cut of the crystal than the one that breaks the fewest bonds, on which it ended higher or left its phase. Like films may lie on either cut, and a difference between them can be mainly due to that. The bare film that its change counts from lies on another cut of the crystal, so that change includes rearranging the film from one cut to the other. The bare film that its change counts from is only metastable, 0.30 J/m² over one that has left the phase, in r²SCAN+rVV10.", "r²SCAN+rVV10": 9.26, "one-shot HSE06": 9.97}], "agreement": {"margin": 0.05, "one-shot HSE06 against r²SCAN+rVV10": {"on_each_member's_sign": {"agree": 6, "disagree": 0}, "on_each_pair's_order": {"agree": 14, "disagree": 0, "too_close_to_tell": 1}, "mean_difference": 0.728, "mean_absolute_difference_as_percent_of_the_mean_size": 7.9, "mean_absolute_difference_in_changes_between_members_as_percent_of_their_mean_size": 6.3}}}, {"quantity": "the energy of the change from the bare film, against free HF and H2O at 0 K, in eV for each (O replaced by 2 F)", "methods_and_checks": ["Single points, in VASP unless another code is named, on r²SCAN+rVV10 structures that the learned potential PET-MAD searched, at 0 K with static nuclei. One-shot HSE06 is HSE06's energy and levels on r²SCAN+rVV10's orbitals, without self-consistency. It hasn't been checked against measurements. A search with twice the effort, from another seed, found a lower form, by over 0.02 J/m², in 3 of 34 films with an ending or moved ions that keep their phase. The largest gain was 0.09 J/m², or 8% of their mean surface energy. The records give the forms so found, but a film with no such start may have missed as much."], "members": [{"member": "monoclinic (P2₁/c), (-101)", "note": "It lies on another cut of the crystal than the one that breaks the fewest bonds, on which it ended higher or left its phase. Its cut leaves part of a rumpled layer on each face, so each of its layers here joins parts of two. Like films may lie on either cut, and a difference between them can be mainly due to that. The bare film that its change counts from lies on another cut of the crystal, so that change includes rearranging the film from one cut to the other.", "r²SCAN+rVV10": -2.273, "r²SCAN": -2.199, "PBEsol": -1.953, "LDA": -2.237, "one-shot HSE06": -1.965}, {"member": "monoclinic (P2₁/c), (011)", "note": "It lies on another cut of the crystal than the one that breaks the fewest bonds, on which it ended higher or left its phase. Its cut leaves part of a rumpled layer on each face, so each of its layers here joins parts of two. Like films may lie on either cut, and a difference between them can be mainly due to that. The bare film that its change counts from lies on another cut of the crystal, so that change includes rearranging the film from one cut to the other. Its cut leaves two unlike faces.", "r²SCAN+rVV10": -2.342, "r²SCAN": -2.29, "PBEsol": -2.034, "LDA": -2.265, "one-shot HSE06": -2.075}, {"member": "monoclinic (P2₁/c), (110)", "note": "It lies on another cut of the crystal than the one that breaks the fewest bonds, on which it ended higher or left its phase. Its cut leaves part of a rumpled layer on each face, so each of its layers here joins parts of two. Like films may lie on either cut, and a difference between them can be mainly due to that. The bare film that its change counts from lies on another cut of the crystal, so that change includes rearranging the film from one cut to the other. Its cut leaves two unlike faces.", "r²SCAN+rVV10": -2.142, "r²SCAN": -2.09, "PBEsol": -1.827, "LDA": -2.041, "one-shot HSE06": -1.874}, {"member": "polar orthorhombic (Pca2₁), (011)", "note": "A film that we count as having left this phase is 0.02 J/m² lower in r²SCAN+rVV10. Its faces have over 11 μC/cm² of uncancelled charge. It lies on another cut of the crystal than the one that breaks the fewest bonds, on which it ended higher or left its phase. Its cut leaves part of a rumpled layer on each face, so each of its layers here joins parts of two. Like films may lie on either cut, and a difference between them can be mainly due to that. The bare film that its change counts from lies on another cut of the crystal, so that change includes rearranging the film from one cut to the other. The bare film that its change counts from is only metastable, 0.36 J/m² over one that has left the phase, in r²SCAN+rVV10.", "r²SCAN+rVV10": -2.21, "r²SCAN": -2.153, "PBEsol": -1.89, "LDA": -2.146, "one-shot HSE06": -1.947}, {"member": "polar orthorhombic (Pca2₁), (101)", "note": "A film that we count as having left this phase is 0.01 J/m² lower in r²SCAN+rVV10. Its faces have over 11 μC/cm² of uncancelled charge. It lies on another cut of the crystal than the one that breaks the fewest bonds, on which it ended higher or left its phase. Its cut leaves part of a rumpled layer on each face, so each of its layers here joins parts of two. Like films may lie on either cut, and a difference between them can be mainly due to that. The bare film that its change counts from lies on another cut of the crystal, so that change includes rearranging the film from one cut to the other. The bare film that its change counts from is only metastable, 0.27 J/m² over one that has left the phase, in r²SCAN+rVV10.", "r²SCAN+rVV10": -2.46, "r²SCAN": -2.394, "PBEsol": -2.124, "LDA": -2.385, "one-shot HSE06": -2.16}, {"member": "polar orthorhombic (Pca2₁), (110)", "note": "It lies on another cut of the crystal than the one that breaks the fewest bonds, on which it ended higher or left its phase. Its cut leaves part of a rumpled layer on each face, so each of its layers here joins parts of two. Like films may lie on either cut, and a difference between them can be mainly due to that. The bare film that its change counts from lies on another cut of the crystal, so that change includes rearranging the film from one cut to the other. Its cut leaves two unlike faces.", "r²SCAN+rVV10": -2.316, "r²SCAN": -2.262, "PBEsol": -1.997, "LDA": -2.23, "one-shot HSE06": -2.048}, {"member": "tetragonal (P4₂/nmc), (112)", "note": "A film that we count as having left this phase is 0.03 J/m² lower in r²SCAN+rVV10. It was cut through a plane of cations, which left at least one face grooved or stepped, with its outer plane only partly filled. Its layers here are equal groups of cations in order of their heights as cut, and one may span two planes. It lies on another cut of the crystal than the one that breaks the fewest bonds, on which it ended higher or left its phase. Like films may lie on either cut, and a difference between them can be mainly due to that. The bare film that its change counts from lies on another cut of the crystal, so that change includes rearranging the film from one cut to the other. The bare film that its change counts from is only metastable, 0.30 J/m² over one that has left the phase, in r²SCAN+rVV10.", "r²SCAN+rVV10": -2.453, "r²SCAN": -2.415, "PBEsol": -2.13, "LDA": -2.338, "one-shot HSE06": -2.21}], "agreement": {"margin": 0.03, "all methods": {"on_each_member's_sign": {"agree": 7, "disagree": 0}, "on_each_pair's_order": {"agree": 16, "disagree": 1, "too_close_to_tell": 4}}, "r²SCAN against r²SCAN+rVV10": {"on_each_member's_sign": {"agree": 7, "disagree": 0}, "on_each_pair's_order": {"agree": 19, "disagree": 0, "too_close_to_tell": 2}, "mean_difference": 0.0561, "mean_absolute_difference_as_percent_of_the_mean_size": 2.4, "mean_absolute_difference_in_changes_between_members_as_percent_of_their_mean_size": 9.3}, "PBEsol against r²SCAN+rVV10": {"on_each_member's_sign": {"agree": 7, "disagree": 0}, "on_each_pair's_order": {"agree": 19, "disagree": 0, "too_close_to_tell": 2}, "mean_difference": 0.32, "mean_absolute_difference_as_percent_of_the_mean_size": 13.8, "mean_absolute_difference_in_changes_between_members_as_percent_of_their_mean_size": 6.7}, "LDA against r²SCAN+rVV10": {"on_each_member's_sign": {"agree": 7, "disagree": 0}, "on_each_pair's_order": {"agree": 17, "disagree": 0, "too_close_to_tell": 4}, "mean_difference": 0.0791, "mean_absolute_difference_as_percent_of_the_mean_size": 3.4, "mean_absolute_difference_in_changes_between_members_as_percent_of_their_mean_size": 21.3}, "one-shot HSE06 against r²SCAN+rVV10": {"on_each_member's_sign": {"agree": 7, "disagree": 0}, "on_each_pair's_order": {"agree": 18, "disagree": 0, "too_close_to_tell": 3}, "mean_difference": 0.274, "mean_absolute_difference_as_percent_of_the_mean_size": 11.8, "mean_absolute_difference_in_changes_between_members_as_percent_of_their_mean_size": 17.9}}}, {"quantity": "the mean surface stress, in N/m", "methods_and_checks": ["Single points, in VASP unless another code is named, on r²SCAN+rVV10 structures that the learned potential PET-MAD searched, at 0 K with static nuclei. One-shot HSE06 is HSE06's energy and levels on r²SCAN+rVV10's orbitals, without self-consistency. It hasn't been checked against measurements. A search with twice the effort, from another seed, found a lower form, by over 0.02 J/m², in 3 of 34 films with an ending or moved ions that keep their phase. The largest gain was 0.09 J/m², or 8% of their mean surface energy. The records give the forms so found, but a film with no such start may have missed as much."], "members": [{"member": "monoclinic (P2₁/c), (-101)", "note": "It lies on another cut of the crystal than the one that breaks the fewest bonds, on which it ended higher or left its phase. Its cut leaves part of a rumpled layer on each face, so each of its layers here joins parts of two. Like films may lie on either cut, and a difference between them can be mainly due to that. The bare film that its change counts from lies on another cut of the crystal, so that change includes rearranging the film from one cut to the other.", "r²SCAN+rVV10": -0.31}, {"member": "monoclinic (P2₁/c), (011)", "note": "It lies on another cut of the crystal than the one that breaks the fewest bonds, on which it ended higher or left its phase. Its cut leaves part of a rumpled layer on each face, so each of its layers here joins parts of two. Like films may lie on either cut, and a difference between them can be mainly due to that. The bare film that its change counts from lies on another cut of the crystal, so that change includes rearranging the film from one cut to the other. Its cut leaves two unlike faces.", "r²SCAN+rVV10": 1.01}, {"member": "monoclinic (P2₁/c), (110)", "note": "It lies on another cut of the crystal than the one that breaks the fewest bonds, on which it ended higher or left its phase. Its cut leaves part of a rumpled layer on each face, so each of its layers here joins parts of two. Like films may lie on either cut, and a difference between them can be mainly due to that. The bare film that its change counts from lies on another cut of the crystal, so that change includes rearranging the film from one cut to the other. Its cut leaves two unlike faces.", "r²SCAN+rVV10": 1.03}, {"member": "polar orthorhombic (Pca2₁), (011)", "note": "A film that we count as having left this phase is 0.02 J/m² lower in r²SCAN+rVV10. Its faces have over 11 μC/cm² of uncancelled charge. It lies on another cut of the crystal than the one that breaks the fewest bonds, on which it ended higher or left its phase. Its cut leaves part of a rumpled layer on each face, so each of its layers here joins parts of two. Like films may lie on either cut, and a difference between them can be mainly due to that. The bare film that its change counts from lies on another cut of the crystal, so that change includes rearranging the film from one cut to the other. The bare film that its change counts from is only metastable, 0.36 J/m² over one that has left the phase, in r²SCAN+rVV10."}, {"member": "polar orthorhombic (Pca2₁), (101)", "note": "A film that we count as having left this phase is 0.01 J/m² lower in r²SCAN+rVV10. Its faces have over 11 μC/cm² of uncancelled charge. It lies on another cut of the crystal than the one that breaks the fewest bonds, on which it ended higher or left its phase. Its cut leaves part of a rumpled layer on each face, so each of its layers here joins parts of two. Like films may lie on either cut, and a difference between them can be mainly due to that. The bare film that its change counts from lies on another cut of the crystal, so that change includes rearranging the film from one cut to the other. The bare film that its change counts from is only metastable, 0.27 J/m² over one that has left the phase, in r²SCAN+rVV10."}, {"member": "polar orthorhombic (Pca2₁), (110)", "note": "It lies on another cut of the crystal than the one that breaks the fewest bonds, on which it ended higher or left its phase. Its cut leaves part of a rumpled layer on each face, so each of its layers here joins parts of two. Like films may lie on either cut, and a difference between them can be mainly due to that. The bare film that its change counts from lies on another cut of the crystal, so that change includes rearranging the film from one cut to the other. Its cut leaves two unlike faces.", "r²SCAN+rVV10": -0.6}, {"member": "tetragonal (P4₂/nmc), (100)", "note": "A film that we count as having left this phase is 0.03 J/m² lower in r²SCAN+rVV10. It was cut through a plane of cations, which left at least one face grooved or stepped, with its outer plane only partly filled. Its layers here are equal groups of cations in order of their heights as cut, and one may span two planes. It lies on another cut of the crystal than the one that breaks the fewest bonds, on which it ended higher or left its phase. Like films may lie on either cut, and a difference between them can be mainly due to that.", "r²SCAN+rVV10": 0.08}, {"member": "tetragonal (P4₂/nmc), (112)", "note": "A film that we count as having left this phase is 0.03 J/m² lower in r²SCAN+rVV10. It was cut through a plane of cations, which left at least one face grooved or stepped, with its outer plane only partly filled. Its layers here are equal groups of cations in order of their heights as cut, and one may span two planes. It lies on another cut of the crystal than the one that breaks the fewest bonds, on which it ended higher or left its phase. Like films may lie on either cut, and a difference between them can be mainly due to that. The bare film that its change counts from lies on another cut of the crystal, so that change includes rearranging the film from one cut to the other. The bare film that its change counts from is only metastable, 0.30 J/m² over one that has left the phase, in r²SCAN+rVV10.", "r²SCAN+rVV10": 0.6}]}, {"quantity": "the vacuum's level beside the polarisation's negative face, over that beside its positive one, in eV", "methods_and_checks": ["Single points, in VASP unless another code is named, on r²SCAN+rVV10 structures that the learned potential PET-MAD searched, at 0 K with static nuclei. One-shot HSE06 is HSE06's energy and levels on r²SCAN+rVV10's orbitals, without self-consistency. It hasn't been checked against measurements. A search with twice the effort, from another seed, found a lower form, by over 0.02 J/m², in 3 of 34 films with an ending or moved ions that keep their phase. The largest gain was 0.09 J/m², or 8% of their mean surface energy. The records give the forms so found, but a film with no such start may have missed as much."], "members": [{"member": "polar orthorhombic (Pca2₁), (011)", "note": "A film that we count as having left this phase is 0.02 J/m² lower in r²SCAN+rVV10. Its faces have over 11 μC/cm² of uncancelled charge. It lies on another cut of the crystal than the one that breaks the fewest bonds, on which it ended higher or left its phase. Its cut leaves part of a rumpled layer on each face, so each of its layers here joins parts of two. Like films may lie on either cut, and a difference between them can be mainly due to that. The bare film that its change counts from lies on another cut of the crystal, so that change includes rearranging the film from one cut to the other. The bare film that its change counts from is only metastable, 0.36 J/m² over one that has left the phase, in r²SCAN+rVV10.", "r²SCAN+rVV10": 1.57, "r²SCAN": 1.57, "PBEsol": 1.42, "LDA": 1.4}, {"member": "polar orthorhombic (Pca2₁), (101)", "note": "A film that we count as having left this phase is 0.01 J/m² lower in r²SCAN+rVV10. Its faces have over 11 μC/cm² of uncancelled charge. It lies on another cut of the crystal than the one that breaks the fewest bonds, on which it ended higher or left its phase. Its cut leaves part of a rumpled layer on each face, so each of its layers here joins parts of two. Like films may lie on either cut, and a difference between them can be mainly due to that. The bare film that its change counts from lies on another cut of the crystal, so that change includes rearranging the film from one cut to the other. The bare film that its change counts from is only metastable, 0.27 J/m² over one that has left the phase, in r²SCAN+rVV10.", "r²SCAN+rVV10": 2.9, "r²SCAN": 2.9, "PBEsol": 2.66, "LDA": 2.64}], "agreement": {"margin": 0.05, "all methods": {"on_each_member's_sign": {"agree": 2, "disagree": 0}, "on_each_pair's_order": {"agree": 1, "disagree": 0}}, "r²SCAN against r²SCAN+rVV10": {"on_each_member's_sign": {"agree": 2, "disagree": 0}, "on_each_pair's_order": {"agree": 1, "disagree": 0}, "mean_difference": 0.0, "mean_absolute_difference_as_percent_of_the_mean_size": 0.0, "mean_absolute_difference_in_changes_between_members_as_percent_of_their_mean_size": 0.0}, "PBEsol against r²SCAN+rVV10": {"on_each_member's_sign": {"agree": 2, "disagree": 0}, "on_each_pair's_order": {"agree": 1, "disagree": 0}, "mean_difference": -0.195, "mean_absolute_difference_as_percent_of_the_mean_size": 8.7, "mean_absolute_difference_in_changes_between_members_as_percent_of_their_mean_size": 6.8}, "LDA against r²SCAN+rVV10": {"on_each_member's_sign": {"agree": 2, "disagree": 0}, "on_each_pair's_order": {"agree": 1, "disagree": 0}, "mean_difference": -0.215, "mean_absolute_difference_as_percent_of_the_mean_size": 9.6, "mean_absolute_difference_in_changes_between_members_as_percent_of_their_mean_size": 6.8}}}, {"quantity": "the polar shift in the film's middle, as a percentage of the crystal's", "methods_and_checks": ["Single points, in VASP unless another code is named, on r²SCAN+rVV10 structures that the learned potential PET-MAD searched, at 0 K with static nuclei. One-shot HSE06 is HSE06's energy and levels on r²SCAN+rVV10's orbitals, without self-consistency. It hasn't been checked against measurements. A search with twice the effort, from another seed, found a lower form, by over 0.02 J/m², in 3 of 34 films with an ending or moved ions that keep their phase. The largest gain was 0.09 J/m², or 8% of their mean surface energy. The records give the forms so found, but a film with no such start may have missed as much."], "members": [{"member": "polar orthorhombic (Pca2₁), (011)", "note": "A film that we count as having left this phase is 0.02 J/m² lower in r²SCAN+rVV10. Its faces have over 11 μC/cm² of uncancelled charge. It lies on another cut of the crystal than the one that breaks the fewest bonds, on which it ended higher or left its phase. Its cut leaves part of a rumpled layer on each face, so each of its layers here joins parts of two. Like films may lie on either cut, and a difference between them can be mainly due to that. The bare film that its change counts from lies on another cut of the crystal, so that change includes rearranging the film from one cut to the other. The bare film that its change counts from is only metastable, 0.36 J/m² over one that has left the phase, in r²SCAN+rVV10.", "r²SCAN+rVV10": 44.0}, {"member": "polar orthorhombic (Pca2₁), (101)", "note": "A film that we count as having left this phase is 0.01 J/m² lower in r²SCAN+rVV10. Its faces have over 11 μC/cm² of uncancelled charge. It lies on another cut of the crystal than the one that breaks the fewest bonds, on which it ended higher or left its phase. Its cut leaves part of a rumpled layer on each face, so each of its layers here joins parts of two. Like films may lie on either cut, and a difference between them can be mainly due to that. The bare film that its change counts from lies on another cut of the crystal, so that change includes rearranging the film from one cut to the other. The bare film that its change counts from is only metastable, 0.27 J/m² over one that has left the phase, in r²SCAN+rVV10.", "r²SCAN+rVV10": 64.0}, {"member": "polar orthorhombic (Pca2₁), (110)", "note": "It lies on another cut of the crystal than the one that breaks the fewest bonds, on which it ended higher or left its phase. Its cut leaves part of a rumpled layer on each face, so each of its layers here joins parts of two. Like films may lie on either cut, and a difference between them can be mainly due to that. The bare film that its change counts from lies on another cut of the crystal, so that change includes rearranging the film from one cut to the other. Its cut leaves two unlike faces.", "r²SCAN+rVV10": 95.0}]}]}